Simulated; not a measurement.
{"subject": "Segregation of Mg to the coincidence interface of Mo(110) with N-terminated wurtzite AlN(000-1)", "series": ["Guests at the coincidence interface of Mo(110) with N-terminated wurtzite AlN(000-1), in which the guest changes", "Mg at the interfaces of Mo (bcc), in which the other material or the faces that meet changes"], "method": "Plane-wave PAW r²SCAN, at a cutoff of 510 eV, with no spin–orbit coupling, zero-point energy or entropy. The periodic cell has 152 sites and one guest for every 0.84 nm² of the interface, 8.2 Å from its images. Its size is fixed, and its second interface, whose atoms are held, is 13.3 Å away across the Mo. The learned potential PET-MAD proposed forms at the interface from 27 starts. r²SCAN relaxed 7 of those forms, mostly the likeliest to be lowest. The perfect crystal, in a cell of 128 sites, was searched likewise. The starts had the guest both on sites and in holes, and an atom that it replaces goes to the perfect crystal. A guest beside a vacancy wasn't tried, and a large one may lie lower there. Nor was it tried on the sites of the AlN or inside that, where it may lie lower. Relaxations ran to 0.015 eV/Å, looser than the program's default, on 5 k-points with a Gaussian smearing of 0.25 eV. Each energy is a single point on 30 k-points, at a smearing of 0.15 eV, with a search for lower electronic states, extrapolated to no smearing. In those the program solves a few k-points and interpolates to the rest, which isn't its default, and the search's trials take a coarser mesh. The other cells' meshes are about as dense. The other methods are such single points on r²SCAN's lowest structures, scaled to their own volume of Mo: PBEsol (480 eV, lengths × 0.9932) and RPBE (480 eV, lengths × 1.008). Neighbours are an element's atoms up to 1.25 times as far as its nearest. A segregation energy is a form's energy less that of the guest's lowest form in the perfect crystal, so a negative one means that the interface binds it. Whether the guest would dissolve or precipitate isn't tested.", "known_errors": "In our tests on 6 cases at interfaces, twice the area moved the lowest segregation energy by 0.04 eV on average (8% of the mean size, and at most 0.11 eV), and the change in the work of separation by 0.07 eV on average (8% of the mean size, and at most 0.18 eV). Harder searches on other potentials found a form over 0.05 eV lower, in the bulk or at the interface, in none of 20 random cases, and on the faces in 4 of 20. None of those tests had a compound wire or SiO2. ", "lab_check": "Too few measurements could be compared to pass or fail our segregation energies at interfaces. Against the only one, a loosely measured enthalpy at Al's interface with Al₂O₃, r²SCAN bound the guest too weakly, by 57% of the measured size.", "clean_interface": {"method": "r²SCAN", "surface_cells_of_wire_and_partner": [6, 5], "angle_between_their_shortest_lattice_vectors_deg": 19.5, "wire_strain_percent": 0, "partner_principal_strains_percent": [1.4, -0.6], "wire_thickness_A": 13.3, "partner_thickness_A": 10.4, "wire_atoms_in_a_full_layer": 12, "wire_atoms_added_at_the_interface": 0, "wires_outer_layers": [{"atoms": 12, "spacing_from_the_partners_first_layer_A": 2.01}], "pairs_across_the_interface": {"Mo-Al": {"shortest_A": 2.73, "within_3.3_A": {"pairs_per_nm2": 21.4, "mean_A": 2.97}}, "Mo-N": {"shortest_A": 2.14, "within_2.7_A": {"pairs_per_nm2": 21.4, "mean_A": 2.39}}}, "work_of_separation_J_m2": 4.03, "work_of_parting_one_layer_within_the_wire_J_m2": 5.54, "found_by": "learned potentials' searches over translations and the number of the wire's atoms, with the lowest forms relaxed in r²SCAN. The orientation and termination were chosen, and the interface was kept sharp."}, "in_the_perfect_crystal": [{"form": "in place of Mo", "r²SCAN": {"site_without_the_guest": {"neighbours": "14 Mo at a mean 2.91 Å", "Voronoi_volume_A3": 15.6}, "guest_to_neighbours_A": {"Mo": [2.78, 2.78, 2.78, 2.78, 2.78, 2.78, 2.78, 2.78, 3.12, 3.12, 3.12, 3.12, 3.12, 3.12]}, "guest_Voronoi_volume_A3": 16.1, "largest_move_of_the_host_A": 0.05, "guest_Bader_charge_e": 1.57}}], "at_the_interface": [{"form": "in place of Mo, 1.0 Å from the plane", "such_places_per_nm2": 2.37, "r²SCAN": {"site_without_the_guest": {"neighbours": "2 N at a mean 2.50 Å, 10 Mo at a mean 2.88 Å and 2 Al at a mean 3.09 Å", "Voronoi_volume_A3": 14.8}, "guest_to_neighbours_A": {"N": [2.29, 2.44], "Al": [2.69, 3.28], "Mo": [2.81, 2.81, 2.82, 2.83, 2.85, 2.95, 3.09, 3.09, 3.15, 3.25]}, "guest_Voronoi_volume_A3": 15.3, "largest_move_of_the_host_A": 0.12, "guest_Bader_charge_e": 1.61, "segregation_energy_eV": -1.16}}, {"form": "in place of Mo, 1.0 Å from the plane", "such_places_per_nm2": 2.37, "r²SCAN": {"site_without_the_guest": {"neighbours": "2 N at a mean 2.58 Å, 10 Mo at a mean 2.89 Å and 3 Al at a mean 3.22 Å", "Voronoi_volume_A3": 15.0}, "guest_to_neighbours_A": {"N": [2.18, 2.66], "Mo": [2.78, 2.79, 2.83, 2.88, 2.89, 2.91, 3.08, 3.16, 3.25, 3.26], "Al": [2.84, 3.0, 3.39]}, "guest_Voronoi_volume_A3": 15.5, "largest_move_of_the_host_A": 0.12, "guest_Bader_charge_e": 1.61, "segregation_energy_eV": -1.16}}, {"form": "in place of Mo, 1.0 Å from the plane (the tightest site)", "such_places_per_nm2": 2.37, "r²SCAN": {"site_without_the_guest": {"neighbours": "2 N at a mean 2.46 Å, 10 Mo at a mean 2.87 Å and 1 Al at a mean 2.76 Å", "Voronoi_volume_A3": 14.7}, "guest_to_neighbours_A": {"N": [2.3, 2.35], "Al": [2.64], "Mo": [2.78, 2.8, 2.81, 2.86, 2.91, 2.92, 3.03, 3.19, 3.21, 3.23]}, "guest_Voronoi_volume_A3": 15.3, "largest_move_of_the_host_A": 0.17, "guest_Bader_charge_e": 1.6, "segregation_energy_eV": -1.13}}, {"form": "in place of Mo, 1.0 Å from the plane", "such_places_per_nm2": 2.37, "r²SCAN": {"site_without_the_guest": {"neighbours": "2 N at a mean 2.47 Å, 9 Mo at a mean 2.85 Å and 1 Al at a mean 2.73 Å", "Voronoi_volume_A3": 14.8}, "guest_to_neighbours_A": {"N": [2.3, 2.51], "Al": [2.64], "Mo": [2.75, 2.78, 2.81, 2.85, 2.85, 2.86, 3.07, 3.09, 3.26, 3.35]}, "guest_Voronoi_volume_A3": 15.4, "largest_move_of_the_host_A": 0.23, "guest_Bader_charge_e": 1.6, "segregation_energy_eV": -1.07}}, {"form": "in place of Mo, 1.0 Å from the plane", "such_places_per_nm2": 2.37, "r²SCAN": {"site_without_the_guest": {"neighbours": "1 N at a mean 2.19 Å, 9 Mo at a mean 2.84 Å and 3 Al at a mean 3.22 Å", "Voronoi_volume_A3": 15.1}, "guest_to_neighbours_A": {"N": [2.1], "Mo": [2.78, 2.8, 2.81, 2.84, 2.88, 2.88, 3.1, 3.21, 3.21, 3.31], "Al": [2.85, 3.12, 3.48]}, "guest_Voronoi_volume_A3": 15.9, "largest_move_of_the_host_A": 0.19, "guest_Bader_charge_e": 1.58, "segregation_energy_eV": -0.77}}, {"form": "in place of Mo, 1.0 Å from the plane", "such_places_per_nm2": 2.37, "r²SCAN": {"site_without_the_guest": {"neighbours": "1 N at a mean 2.14 Å and 10 Mo at a mean 2.88 Å", "Voronoi_volume_A3": 15.0}, "guest_to_neighbours_A": {"N": [2.06], "Mo": [2.75, 2.83, 2.86, 2.87, 2.87, 2.89, 3.06, 3.09, 3.24, 3.25]}, "guest_Voronoi_volume_A3": 16.1, "largest_move_of_the_host_A": 0.21, "guest_Bader_charge_e": 1.58, "segregation_energy_eV": -0.64}}, {"form": "in place of Mo, 3.2 Å from the plane (the roomiest site)", "such_places_per_nm2": 2.37, "r²SCAN": {"site_without_the_guest": {"neighbours": "14 Mo at a mean 2.90 Å", "Voronoi_volume_A3": 15.6}, "guest_to_neighbours_A": {"Mo": [2.76, 2.76, 2.77, 2.77, 2.77, 2.78, 2.8, 2.83, 3.01, 3.03, 3.11, 3.13, 3.13, 3.15]}, "guest_Voronoi_volume_A3": 16.1, "largest_move_of_the_host_A": 0.11, "guest_Bader_charge_e": 1.57, "segregation_energy_eV": 0.06}}], "lowest_form": {"segregation_energy_eV": {"r²SCAN": -1.16, "PBEsol": -1.05, "RPBE": -1.07}, "agreement": "The methods agree on the sign. In r²SCAN, PBEsol and RPBE the interface binds the guest. They span 0.11 eV, or 9% of the largest."}, "cohesion": {"method": "The cell is parted between its two materials by 13 Å of vacuum, with a dipole correction, and relaxed. The change in the work of separation is the guest's energy on the faces less that in its lowest form at the interface (Rice and Wang's measure), so a positive one strengthens it and a negative one embrittles it. This is ideal brittle parting, with no plasticity, and it matters only as far as the guest gathers there. r²SCAN relaxed 6 of the potential's forms on the faces. The two materials stay joined at the cell's second interface.", "lab_check": "This sort missed its lab check, of the sign of a guest's effect on adhesion. With the guest in the lowest form that counted on either face, r²SCAN (in some cases r²SCAN+rVV10) had the right sign in 12 of 13 cases where it lowers a measured adhesion, and in 6 of 11 where it raises one (3 of 11 before we found values on oxides' faces unsound, and stopped counting them). With the guest kept on the wire's face those were 9 of 13 and 9 of 11. Most of the measurements are loose, and a bare face can be far more reactive than a real one.", "doubts": ["Some of these results are doubtful; see the notes after them."], "with_the_guest_on_the_face_of_the_wire": {"form": "in place of Mo, 0.4 Å beyond the outermost plane of the face of Mo", "r²SCAN": {"site_without_the_guest": {"neighbours": "10 Mo at a mean 2.87 Å"}, "guest_off_that_site_A": 0.44, "guest_to_neighbours_A": {"Mo": [2.87, 2.87, 2.88, 2.88, 3.02, 3.02, 3.15, 3.15, 3.36, 3.36]}, "largest_move_of_the_host_A": 0.12, "guest_Bader_charge_e": 1.41, "change_in_work_function_eV": -0.04, "segregation_energy_eV": -1.28}, "change_in_work_of_separation_eV_per_guest": {"r²SCAN": -0.12, "PBEsol": -0.25, "RPBE": -0.12}}, "with_the_guest_on_the_face_of_the_other_material": {"form": "added, 1.3 Å beyond the outermost plane of the face of AlN", "r²SCAN": {"guest_to_neighbours_A": {"N": [2.05, 2.06, 2.08], "Al": [2.59, 2.59, 2.6]}, "largest_move_of_the_host_A": 0.27, "guest_Bader_charge_e": 1.67, "change_in_work_function_eV": -1.42}}, "notes_on_the_results": {"doubts": ["In r²SCAN, PBEsol and RPBE, on the faces, the cell without the guest is magnetic, and the guest can change its moments."]}}, "structure": {"about": "The lowest form at the interface, relaxed in r²SCAN, in Å, from the guest outwards. The interface is normal to z.", "cell": [[-2.729, 7.718, 0.0], [-10.914, 0.0, 0.0], [-1.044, -0.661, 23.784]], "atoms": "Mg 0.00 0.00 0.00; N -1.34 -0.57 1.76; N 1.43 0.96 1.72; Al -0.39 0.96 2.48; Mo 1.06 -2.60 -0.15; Mo -0.93 -1.25 -2.35; Mo -2.81 0.12 -0.21; Mo 2.82 0.12 -0.19; Mo 0.85 1.37 -2.35; Mo -1.09 2.73 -0.15; Mo 1.64 2.61 -0.16; Mo -1.76 -2.53 -0.13; Mo 1.81 -1.21 -2.28; N 1.37 -2.14 1.94; Mo -1.87 1.34 -2.30; Al -0.42 -2.14 2.45; Al 2.31 -0.59 2.45; N -1.28 2.49 1.98; Al -3.13 -0.60 2.46; Al 2.37 2.50 2.49; N -1.33 -3.70 1.84; N -4.01 0.95 1.73; N -0.37 0.95 4.36; Mo 3.60 1.34 -2.31; Mo -3.65 -1.20 -2.32; N 4.12 -0.56 1.77; Mo 3.73 -2.58 -0.12; Mo -0.03 0.06 -4.55; Mo -3.82 2.65 -0.14; Al -3.08 2.50 2.49; N -0.41 -2.12 4.35; N 2.34 -0.56 4.34; N -4.07 -2.15 1.97; Al 2.34 -3.67 2.48; Mo -4.45 -2.48 -0.15; Mo 4.43 2.65 -0.14; Al -1.31 -0.58 4.96; Mo 2.72 -3.78 -2.37; Mo -2.76 -3.78 -2.35; N 4.16 2.52 1.99; Al 1.42 0.96 4.98; Mo 4.55 -1.24 -2.35; Mo 0.89 -2.51 -4.57; Mo 2.70 0.06 -4.56; Mo 2.71 3.92 -2.36; Mo -2.77 0.07 -4.57; Mo -2.77 3.92 -2.38; Mo -4.61 1.37 -2.37; Mo -0.95 2.64 -4.58; N -3.11 -0.56 4.35; Al -3.12 -3.67 2.49; Mo 5.43 0.03 -0.16; Mo -1.85 -2.50 -4.55; N 2.33 2.50 4.37; Mo 1.79 2.63 -4.55; Al 1.41 -2.12 4.94; Al -1.30 2.50 4.95; N 4.14 -3.69 1.85; N -3.12 2.50 4.37; Al 5.05 -2.13 2.45; N 2.35 -3.66 4.38; Al -1.31 -3.66 4.97; Mo 3.60 -2.51 -4.56; Al -5.84 0.98 2.45; Mo -3.67 2.64 -4.56; Al -4.04 0.96 4.97; Al 4.15 -0.57 4.95; N -3.11 -3.66 4.39; Al -4.05 -2.12 4.94; Al 4.15 2.50 4.95; Mo 4.51 2.64 -4.59; Mo -0.95 -1.22 -6.79; Mo 0.88 1.34 -6.80; N 5.05 -2.11 4.35; N -1.31 -0.57 6.85; N 1.41 0.97 6.86; Mo 5.42 0.06 -4.56; Mo 1.78 -1.23 -6.79; Mo -1.85 1.35 -6.79; N 1.41 -2.11 6.83; N -5.83 0.95 4.34; N -1.32 2.50 6.85; Al 4.14 -3.66 4.97; Al -0.40 0.96 7.47; Al -0.39 -2.11 7.45; Mo 3.60 1.35 -6.79; Mo -3.67 -1.23 -6.79; Al 2.34 -0.57 7.45; Mo -0.03 3.91 -6.78; N -1.31 -3.66 6.85; N 4.14 -0.57 6.84; N -4.05 0.97 6.86; Al -3.12 -0.57 7.45; Al 2.33 2.52 7.46; Mo 6.34 -2.51 -4.58; N -4.05 -2.11 6.83; Mo 4.51 -1.22 -6.80; Mo 2.69 3.92 -6.80; Mo -4.58 1.34 -6.81; Mo -2.77 3.92 -6.79; N 4.14 2.50 6.85; Al -3.13 2.52 7.46; Al 2.33 -3.66 7.43; N 4.15 -3.65 6.85; Al -3.13 -3.66 7.42; Mo -0.04 0.07 -9.02; Al 5.07 -2.11 7.45; Mo 0.87 -2.52 -9.01; Mo 2.68 0.06 -9.04; N -0.39 0.96 9.38; Mo -0.93 2.62 -9.03; Mo -2.78 0.06 -9.04; Mo -1.85 -2.51 -9.01; Al -5.85 0.96 7.47; Mo 1.78 2.61 -9.03; Mo -5.49 3.91 -6.79; N -0.37 -2.10 9.34; N 2.36 -0.57 9.33; N -3.09 -0.57 9.33; N 2.32 2.53 9.35; Mo 3.61 -2.51 -9.00; Mo -3.68 2.61 -9.03; Al -1.30 -0.59 10.02; Al 1.43 0.97 9.99; N -3.13 2.53 9.35; N 2.33 -3.67 9.31; Al 1.46 -2.13 9.97; Al -1.33 2.50 9.98; Mo 4.53 2.62 -9.03; N -3.13 -3.67 9.31; Mo 5.42 0.07 -9.02; Al -1.34 -3.62 9.96; Al -4.03 0.97 9.99; N 5.09 -2.10 9.34; Al 4.15 -0.59 10.02; Al -3.99 -2.13 9.97; N -5.85 0.96 9.38; Mo 6.32 -2.52 -9.01; Mo -0.98 -1.30 -11.21; Mo 1.73 -1.23 -11.17; Al 4.12 -3.62 9.96; Mo -1.87 1.30 -11.19; Mo 0.87 1.37 -11.30; Mo 3.59 1.30 -11.19; Mo -3.72 -1.23 -11.17; Mo 0.00 3.97 -11.17; Mo 4.47 -1.30 -11.21; Mo 2.73 3.89 -11.19; Mo -2.73 3.89 -11.19; Mo -4.59 1.37 -11.30; Al -6.79 2.50 9.98; Mo -5.45 3.97 -11.17"}, "run_times": ["relaxations with the learned potential PET-MAD, which propose the guest's sites, 3 runs (128 to 152 atoms): 99 to 144 s each on 16 vCPUs (AMD EPYC, Intel Xeon).", "r²SCAN relaxation, 13 runs (128 to 152 atoms): 151 to 607 s each on 8 vCPUs (AMD EPYC, AMD EPYC 9755, Intel Xeon).", "r²SCAN single point, with a search for lower electronic states, in the DFT code, 3 runs (128 to 152 atoms): 35 to 108 s each on one H200.", "r²SCAN single point, with a search for lower electronic states, in the DFT code, 4 runs (128 to 153 atoms): 50 to 129 s each on one H100.", "PBEsol stresses of the perfect crystal, for its lattice, in the DFT code (1 atoms): 5 s on 16 vCPUs (AMD EPYC).", "PBEsol single point, with a search for lower electronic states, in the DFT code, 2 runs (128 atoms): 269 to 489 s each on 16 vCPUs (AMD EPYC, Intel Xeon).", "RPBE stresses of the perfect crystal, for its lattice, in the DFT code (1 atoms): 4 s on 16 vCPUs (AMD EPYC).", "RPBE single point, with a search for lower electronic states, in the DFT code, 5 runs (128 to 153 atoms): 19 to 81 s each on one H100.", "RPBE single point, with a search for lower electronic states, in the DFT code (128 atoms): 164 s on 16 vCPUs (AMD EPYC).", "r²SCAN single point, with a search for lower electronic states, in the DFT code, 7 runs (152 atoms): 516 to 940 s each on 16 vCPUs (AMD EPYC, Intel Xeon, Intel Xeon 6975P-C).", "PBEsol single point, with a search for lower electronic states, in the DFT code, 4 runs (152 to 153 atoms): 22 to 79 s each on one H100.", "PBEsol single point, with a search for lower electronic states, in the DFT code, 2 runs (152 atoms): 22 to 72 s each on one H200.", "RPBE single point, with a search for lower electronic states, in the DFT code, 2 runs (152 atoms): 24 to 85 s each on one H200.", "r²SCAN relaxation (152 atoms): 31 s on one H200.", "r²SCAN relaxation, 3 runs (152 to 153 atoms): 793 to 1,281 s each on 16 vCPUs (AMD EPYC, AMD EPYC 9755).", "r²SCAN relaxation, 4 runs (152 to 153 atoms): 35 to 77 s each on one H100."]}